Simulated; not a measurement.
{"formula": "Zr2Au3", "space_group": "I4/mmm", "property": "magnetic ground state among collinear orders", "method": {"name": "r²SCAN", "program": "dft", "known_error": "On metals with no moment on V to Ni or in an f shell in our tests, it told rightly whether a magnet has a net moment or is an antiferromagnet in 4 of 7, gave moments to 7 of 18 that have no magnetic order, and made weak magnets' moments several times too large. Its competing phases and elements may have used any of our builds. Put on one zero, their energies agreed within 0.13 meV per atom in nine of ten, but about one magnetic run in fifty ended in another state."}, "notes": ["The moments are spins alone, and a site's is that within a sphere whose radius is about 0.4 of its atom's shortest bond.", "A label such as Au1 counts that element's sites, in the structure's order.", "The values with spin–orbit coupling rest on a further run, with no atom moved and the spins started along c. All the others leave it out."], "caution": "Some of these results are doubtful; see the notes after them.", "values": {"magnetic_order": "antiferromagnetic", "kind_of_order_is_decided_in_this_method": false, "net_moment_μB_per_formula_unit": 0.0, "site_moments_μB": {"Zr": [0.22, -0.22], "Au1": [0.03, -0.03]}, "with_spin_orbit": {"sizes_of_spin_moments_μB": {"Zr": 0.14}}, "without_it_on_the_same_k_points": {"sizes_of_spin_moments_μB": {"Zr": 0.18}}, "list_of_orders": [{"order": "the ground state's order (spins opposed in all of the Zr–Zr pairs at 5.07 Å)", "energy_meV_per_magnetic_atom": -3.5}, {"order": "parallel spins", "energy_meV_per_magnetic_atom": 0}, {"order": "no moments", "energy_meV_per_magnetic_atom": 3.9}]}, "structure": {"cell": {"a": 3.533, "c": 15.464}, "sites": [["Zr", "4e", 0, 0, 0.393], ["Au", "2a", 0, 0, 0], ["Au", "4e", 0, 0, 0.2008]], "relaxed_in": "r²SCAN", "starting_structure": "a calculated one from the Alexandria database"}, "ground_state": {"method": "r²SCAN", "program": "dft", "energy_above_hull_meV_per_atom": 64}, "notes_on_the_results": {"notes": ["By their coarse meshes of k-points, the list's energies can be several meV off.", "The magnetic order is undecided, since the lowest states are too close to rank with confidence. One of them has a net moment of 0.7 μB per formula unit, and the values are for another. Spins are parallel out to 5.00 Å, and opposed in all of the Zr–Zr pairs at 5.08 Å and in none at 5.99 Å. The spins form (001) layers 3.3 to 4.4 Å apart, two up and two down. DFT often gives a metal weak moments that the real one lacks, so this one's may not be real.", "This is the lowest state found from nine collinear starts. The list's distances and energies, per Zr, are from rougher runs with fewer k-points, on the structure relaxed from parallel spins. With the two compared states relaxed and with the full k-points, this state lies 3.6 meV per Zr below parallel spins."]}}